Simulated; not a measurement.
{"material": "A free film of brookite (Pbca) TiO2 with (100) faces, 5 layers of cations thick, at its crystal's own lattice, bare", "series": ["A free film of brookite (Pbca) TiO2 with (100) faces, at its crystal's own lattice, bare. What changes is the thickness."], "method": "Plane-wave PAW DFT in VASP 6.6.1, with static nuclei and a 600 eV cutoff, on a neutral periodic film of Ti10O20 with 14 Å of vacuum and a dipole correction. It was cut from the crystal's r²SCAN+rVV10 structure (indexed on a cell of 9.167, 5.441 and 5.123 Å at 90.0°, 90.0° and 90.0°), with a face of 5.123 × 5.441 Å at 90.0°. Energies are on a 2×2 k-mesh that is shifted off Γ. Levels are on a 2×2 one with Γ, which can miss a band's edge, and so are HSE06's energies, as differences from r²SCAN+rVV10's. One-shot HSE06 is HSE06's energy and levels on r²SCAN+rVV10's orbitals, without self-consistency. There is no vibrational energy, substrate or electrode. The learned potential PET-MAD, with an electrostatic term of ours, relaxed 366 arrangements of a face on 1 cut between the layers of cations, with the inside held, and then 10 whole films. With its steps, r²SCAN+rVV10 relaxed 1 structure. No larger cell was searched, and no other phase unless the film fell into it. Every atom was free, with no symmetry. The other functionals' values are single points on that structure and on its crystal's. By our own marks, a film keeps its phase if at most a twentieth of its middle layers' bonds break, as few are new, and as vectors they lie within 0.35 Å of the crystal's on average. A bond that moves by over 1.2 Å counts as broken.", "known_errors": ["r²SCAN+rVV10's bare surface energies, as means over Wulff shapes, against 17 measured on oxides, nearly all by calorimetry on powders: 28% off on average (our mark is 25%), and 7 are too large in size; the changes between them are 79% off (mark 50%), and 37 of 49 go the right way. This missed our marks. The measurements disagree too: monoclinic ZrO2 has 3.45 J/m² by its heat of solution (Radha et al., 2009), and 1.93 by that of adsorbing water (Drazin and Castro, 2015).", "r²SCAN+rVV10's shifts of the outer atoms, against 18 from diffraction on TiO2, Al2O3, MgO and ZnO: 64% off on average (our mark is 40%), and 12 are too large in size; 16 of 18 have the right sign. This missed our marks.", "The crystals' ionisation energies in HSE06, one-shot or self-consistent, against 9 from photoemission on oxides and GaN: 7% off on average (our mark is 10%), and 3 are too large in size; the changes between them are 71% off (mark 50%), and 24 of 27 go the right way. This missed our marks.", "A search with twice the effort, from another seed, found a lower form, by over 0.02 J/m², in 0 of 40 bare films that keep their phase. The largest gain was 0.00 J/m², or 0% of their mean surface energy.", "The records give the forms so found, but a film with no such start may have missed as much.", "In PBEsol, Quantum ESPRESSO's energies for each area differ from VASP's by 1.1% on average, in 82 of our bare films.", "On average over the 83 of our bare TiO2 films that had both, one-shot HSE06 differs from self-consistent HSE06 by 1.2% in the energy for each area, -0.04 eV (-0.4%) in the ionisation energy and +0.40 eV (+10.1%) in the gap.", "All these functionals put the anatase, brookite and α-PbO₂-type crystals under rutile, but calorimetry has the first two 27 and 7 meV per cation over it (Ranade et al., 2002), so comparisons of TiO2's phases are biased against rutile."], "thickness_at_the_crystal's_density_nm": 1.15, "r²SCAN+rVV10_phase": "Of the 24 bonds that its middle has as cut, it has broken 0, and it has made 0 new. As vectors they lie 0.10 Å from the crystal's. The coordination there is 5.9. So it keeps its phase.", "energies": {"about": "The film's energy over that of its crystal, for the area of its two faces, so it's their mean.", "surface_energy_J_per_m2": {"r²SCAN+rVV10": 1.393, "r²SCAN": 1.175, "PBEsol": 1.029, "LDA": 1.234, "one-shot HSE06": 1.006, "HSE06": 1.016, "spread_as_percent_of_the_main_value": 28}, "the_compound's_usual_phase": "rutile (P4₂/mnm)", "the_film's_energy_over_that_phase's_crystal_meV_per_cation": {"r²SCAN+rVV10": 469.1, "r²SCAN": 380.0, "PBEsol": 316.0, "LDA": 397.8, "one-shot HSE06": 307.4, "HSE06": 311.8}, "its_own_crystal's_part_of_that_meV_per_cation": {"r²SCAN+rVV10": -15.8, "r²SCAN": -28.7, "PBEsol": -41.9, "LDA": -31.7, "one-shot HSE06": -42.7, "HSE06": -41.7}}, "r²SCAN+rVV10_stress": {"about": "The film's stress beyond its crystal's, as the mean of its two faces. It's positive where a face would shrink, and x is along the cell's first axis.", "surface_stress_N_per_m": {"xx": -3.74, "yy": -1.2, "xy": 0.0}}, "levels_eV": {"the_top's_vacuum_over_the_bottom's": {"r²SCAN+rVV10": -0.17, "r²SCAN": -0.17, "PBEsol": -0.16, "LDA": -0.16, "HSE06": -0.16}, "about_the_edges": "Against the vacuum beside each face. The film's own edges are its last filled and first empty levels, wherever in the film they lie. The crystal's edges are those of the bulk, placed by the mean potential at the middle layers' cations, so they leave out surface states and confinement.", "the_film's_own_edges": {"r²SCAN+rVV10": {"top": {"ionisation_energy": 8.05, "electron_affinity": 5.36}, "bottom": {"ionisation_energy": 8.21, "electron_affinity": 5.52}, "gap": 2.69}, "one-shot HSE06": {"top": {"ionisation_energy": 8.75, "electron_affinity": 4.52}, "bottom": {"ionisation_energy": 8.91, "electron_affinity": 4.68}, "gap": 4.23}, "HSE06": {"top": {"ionisation_energy": 8.81, "electron_affinity": 4.97}, "bottom": {"ionisation_energy": 8.98, "electron_affinity": 5.13}, "gap": 3.84}}, "the_crystal's_edges": {"r²SCAN+rVV10": {"top": {"ionisation_energy": 8.03, "electron_affinity": 5.31}, "bottom": {"ionisation_energy": 8.19, "electron_affinity": 5.47}, "gap": 2.72}, "one-shot HSE06": {"top": {"ionisation_energy": 8.74, "electron_affinity": 4.5}, "bottom": {"ionisation_energy": 8.9, "electron_affinity": 4.66}, "gap": 4.25}, "HSE06": {"top": {"ionisation_energy": 8.8, "electron_affinity": 4.94}, "bottom": {"ionisation_energy": 8.97, "electron_affinity": 5.1}, "gap": 3.86}}}, "r²SCAN+rVV10_structure": {"about": "Coordinations are Hoppe's effective ones, with their weighted bond lengths. An anion's charge is Bader's, with its hydrogens'. A face's anions are those down to 1.2 Å under its outer layer of cations.", "space_group_within_0.05_A": "Pc", "its_cut_leaves_two_like_faces": false, "the_crystal": {"coordination": 5.8, "bond_A": 1.943, "bader_charge_e": 2.35, "anions": ["16 O on 3 cations at 1.96 Å, -1.18 e"]}, "layers_of_cations_from_the_top": {"coordination": [4.3, 5.9, 5.9, 5.8, 4.4], "bond_A": [1.852, 1.94, 1.944, 1.942, 1.862], "bader_charge_e": [2.24, 2.35, 2.35, 2.35, 2.23]}, "spacings_between_them_A": [2.277, 2.22, 2.331, 2.204], "their_changes_from_the_crystal's_percent": [-3.7, 0.0, -1.4, -0.7], "each_face's_anions_and_any_foreign_ones_inside": {"top": ["2 O on 2 cations at 1.83 Å, -1.06 e", "4 O on 3 cations at 1.95 Å, -1.17 e"], "bottom": ["2 O on 2 cations at 1.82 Å, -1.04 e", "2 O on 3 cations at 1.96 Å, -1.17 e"]}, "cell_A": [[5.123, 0.0, 0.0], [0.0, 5.441, 0.0], [0.0, 0.0, 25.1]], "fractional_positions": {"O": "0.5499 0.8532 0.7206; 0.0498 0.6549 0.7206; 0.3263 0.3483 0.6361; 0.8264 0.1599 0.6361; 0.1904 0.8535 0.6351; 0.6904 0.6547 0.6351; 0.4636 0.1142 0.5528; 0.9636 0.3938 0.5528; 0.4630 0.6118 0.5384; 0.9630 0.8961 0.5383; 0.8149 0.6516 0.4579; 0.3149 0.8559 0.4579; 0.6863 0.1536 0.4523; 0.1863 0.3539 0.4523; 0.0412 0.1209 0.3692; 0.5413 0.3863 0.3692; 0.5554 0.9010 0.3594; 0.0554 0.6061 0.3594; 0.1930 0.8535 0.2794; 0.6930 0.6539 0.2794", "Ti": "0.3384 0.6436 0.6806; 0.8385 0.8647 0.6806; 0.6340 0.3859 0.5899; 0.1340 0.1222 0.5898; 0.6403 0.8949 0.5014; 0.1403 0.6128 0.5014; 0.8561 0.3905 0.4086; 0.3561 0.1169 0.4085; 0.9112 0.8510 0.3207; 0.4112 0.6562 0.3207"}}, "run_times": ["a crystal's r²SCAN+rVV10 relaxation in VASP, with steps from PET-MAD (24 atoms): 976 s on 16 vCPUs (Intel Xeon).", "a search of the faces with the learned potential PET-MAD, 2 runs (30 atoms): 154 to 206 s each on 16 vCPUs (AMD EPYC).", "a film's r²SCAN+rVV10 relaxation in VASP, with steps from PET-MAD (30 atoms): 469 s on 16 vCPUs (AMD EPYC).", "a film's single points in VASP, in r²SCAN+rVV10, r²SCAN, PBEsol and the LDA, with Bader's charges by critic2 (30 atoms): 551 s on 16 vCPUs (AMD EPYC).", "a film's one-shot HSE06 single point in VASP, after one in r²SCAN+rVV10 (30 atoms): 291 s on 16 vCPUs (AMD EPYC).", "a film's HSE06 single point in VASP, after one in r²SCAN+rVV10 (30 atoms): 2,439 s on 16 vCPUs (Intel Xeon).", "a crystal's single points in VASP, in r²SCAN+rVV10, r²SCAN, PBEsol and the LDA, with Bader's charges by critic2, 2 runs (6 to 24 atoms): 170 to 459 s each on 8 vCPUs (AMD EPYC).", "a crystal's one-shot HSE06 single point in VASP, after one in r²SCAN+rVV10, 2 runs (24 atoms): 167 to 318 s each on 16 vCPUs (AMD EPYC).", "a crystal's HSE06 single point in VASP, after one in r²SCAN+rVV10, 3 runs (6 to 24 atoms): 2,179 to 6,388 s each on 32 vCPUs (AMD EPYC).", "a crystal's single points in VASP, in r²SCAN+rVV10, r²SCAN, PBEsol and the LDA, with Bader's charges by critic2 (24 atoms): 640 s on 16 vCPUs (AMD EPYC).", "a crystal's r²SCAN+rVV10 relaxation in VASP, with steps from PET-MAD (6 atoms): 218 s on 8 vCPUs (AMD EPYC).", "a crystal's one-shot HSE06 single point in VASP, after one in r²SCAN+rVV10 (6 atoms): 351 s on 8 vCPUs (AMD EPYC)."]}